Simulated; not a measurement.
{"formula": "CuGa4AlTe8", "space_group": "P-42m", "property": "refractive index and optical absorption", "method": {"name": "r²SCAN+rVV10 by independent particles, moved to HSE06's gap, without excitons, local fields, phonons or spin–orbit coupling", "program": "dft", "known_error": "In our tests on 54 crystals with direct gaps over 1.2 eV, it missed the refractive index measured below the gap by 3% on average, while Abbe numbers were about a quarter too high, and absorption near the edge was often only half the measured."}, "notes": ["If p, d or f levels of Te form a band edge, spin–orbit coupling mixes them, which can brighten a weak or forbidden transition, though not one that parity forbids, and can shrink the spread between polarisations.", "The onsets share the error of HSE06's gap. In our tests on 80 compounds of Cu or Ag, HSE06 missed the measured gap by 0.35 eV on average, and was usually too narrow.", "The remaining notes are on the crystal's structure and ground state.", "The ground state's two gaps alone don't show whether spin–orbit coupling has inverted the bands.", "r²SCAN+rVV10 puts Cu's and Ag's filled d levels too high, so such a compound's gap is typically 0.6 to 1.1 eV too narrow, and can close.", "With spin–orbit coupling a gap in r²SCAN+rVV10 is usually too narrow, unless the bands are inverted, so it needn't be nearer the real one than the gap without."], "caution": "Some of these results are doubtful; see the notes after them.", "values": {"refractive_index_at_long_wavelengths": 3.11, "electronic_permittivity": 9.67, "refractive_index_at_589_nm": 3.44, "refractive_index_at_589_nm_by_polarisation": {"across c": 3.26, "along c": 3.79}, "birefringence_at_long_wavelengths": 0.097, "birefringence_at_589_nm": 0.532, "abbe_number": null, "onset_of_direct_absorption_at_1_per_μm_eV": 1.18, "onset_above_band_gap_eV": 0.23, "onset_of_direct_absorption_at_10_per_μm_eV": 2.24, "direct_absorption_at_589_nm_per_μm": 8.8, "efficiency_of_an_ideal_solar_cell_0.5_μm_thick_by_direct_absorption_percent": 24.9}, "structure": {"cell": {"a": 5.908, "c": 11.949}, "sites": [["Cu", "1a", 0, 0, 0], ["Ga", "4m", 0, 0.5, 0.2434], ["Al", "1b", 0.5, 0.5, 0.5], ["Te", "4n", 0.2321, 0.2321, 0.3837], ["Te", "4n", 0.261, 0.261, 0.887]], "relaxed_in": "r²SCAN+rVV10", "starting_structure": "a calculated one, made by putting other elements into a structure from the Materials Project or the Crystallography Open Database and relaxing it with the learned potential PET-OMat"}, "ground_state": {"method": "r²SCAN+rVV10", "program": "dft", "energy_above_hull_meV_per_atom": 8, "magnetic_order": "none"}, "notes_on_the_results": {"notes": ["Every transition is moved up by 0.45 eV, which makes the least direct gap 0.96 eV, as in HSE06. That is also its band gap.", "The transition across r²SCAN+rVV10's least direct gap, at Γ, is weak: its Kane energy 2|p|²/m is 0.01 eV, as a mean over polarisations (0.02 across c and 0.00 along c). That is summed over the 2 transitions within about 0.03 eV of the lowest. The first transition at that point whose mean Kane energy is 1 eV or more lies 0.17 eV higher.", "Some polarisation reaches 1 per μm at 1.16 eV, and at 1.29 eV all of them do, a spread of 0.12 eV. By axis, it is first reached at 1.16 eV across c and 1.29 eV along c.", "Up to 8 eV, the mean ε₂, smoothed by 0.1 eV, has a peak of 14 at 4.7 eV.", "Light of 589 nm lies above the direct gap, so the index there is the real part of a complex one, which we haven't tested and which can change fast with the wavelength. The mean index rises by 0.0253 from 656 to 486 nm, for an Abbe number of 96.8, which doesn't count, since the crystal absorbs at or near those wavelengths.", "Sunlight (AM1.5G) offers 50.5 mA/cm² above the band gap of 0.96 eV, of which a film 500 nm thick on a mirror, with no reflection at its front, absorbs 40.6. With only the radiative loss of a perfect absorber with that gap, a film's efficiency would be 24.9%.", "Spin–orbit coupling, which is left out, narrows the least direct gap by 0.24 eV, and may move the onsets by as much. The absorption at 589 nm could then be much stronger."]}, "run_times": {"this_property": ["HSE06 single point with band energies (14 atoms, 75 k-points, bands at 5 k-points): 51 s on 16 vCPUs (AMD EPYC).", "HSE06 single point (14 atoms, 75 k-points): 37 s on 16 vCPUs (AMD EPYC).", "r²SCAN+rVV10 single point with independent-particle optics (14 atoms, 72 k-points, 175 bands, k·p interpolation between the k-points): 86 s on 4 vCPUs (AMD EPYC).", "r²SCAN+rVV10 single point with independent-particle optics (14 atoms, 72 k-points, 1 k-point for the optics, 23 empty bands): 65 s on 4 vCPUs (AMD EPYC).", "Together these used 34 vCPU-minutes."]}}